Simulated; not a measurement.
{"formula": "CdSc2Se4", "space_group": "Fd-3m", "property": "point defect", "of": {"defect": "Sc on Cd's site"}, "method": {"name": "HSE06 supercell at one k-point, with the atoms held where r²SCAN+rVV10 left them after a search in PBEsol, and corrected for its size", "program": "VASP 6.6.1, with our DFT code for the band gap and the permittivities, and pydefect 0.10.1 for the correction"}, "notes": ["Charges from +1 to −1 were calculated, in a supercell of 56 atoms whose images lie 11.2 Å apart. There, at one mean-value k-point, away from Γ, VASP relaxed ten defect structures with PBEsol, and then, with r²SCAN+rVV10, the best at each charge that the defect held. A relaxation stops, often at its first step in the second functional, once it is predicted to gain under 4 meV more in the first or 8 meV in the second, and that gain is counted. One that runs out of steps may have up to 50 meV left. The size correction (after Kumagai and Oba) uses a static permittivity of 15.5.", "Only the nearest neighbours are listed, so longer bonds may be left out.", "A shallow level's depth isn't the hybrid's own, since the model takes its mass and permittivity from the study in r²SCAN."], "caution": "Some of these results are doubtful; see the notes after them.", "structure": {"origin_choice": 2, "cell": {"a": 11.229}, "sites": [["Cd", "8a", 0.125, 0.125, 0.125], ["Sc", "16d", 0.5, 0.5, 0.5], ["Se", "32e", 0.2596, 0.2596, 0.2596]], "relaxed_in": "r²SCAN+rVV10", "starting_structure": "a calculated one from the Materials Project"}, "values": {"host_band_gap_eV": 1.36, "stable_charges": [1, 0], "transition_levels": [{"charges": "+1/0", "above_valence_band_eV": 1.34, "below_conduction_band_eV": 0.01, "kind": "shallow donor"}]}, "ground_state": {"method": "r²SCAN+rVV10", "program": "our DFT code", "energy_above_hull_meV_per_atom": 0, "magnetic_order": "none"}, "notes_on_the_results": {"notes": ["VASP then ran HSE06 on two of the defect's structures and on the perfect cell, with the atoms held. Those are the states that were stable in r²SCAN or might become so, with any other spin that lay lowest in PBEsol but that neither of the two could hold, and the hybrid hasn't tested any other charge. The valence-band top is the perfect cell's highest level, moved by r²SCAN's step from its k-point to the true top, and the gap of 1.4 eV is HSE06's by our DFT code.", "As the Fermi level rises through the gap, the defect's charge goes from +1 to 0. (+1/0) is shallow: no deeper state of its electron was found, and a hydrogen-like model with a calculated band mass of 0.25 free-electron masses binds it by roughly 0.014 eV. No negative state was found to be stable in the gap.", "Counting from the valence-band top, the study from r²SCAN+rVV10's energies, in the same gap, has (+1/0) shallow, about 0.014 eV from the conduction-band bottom by a hydrogen-like model.", "At a charge of +1, it has 4 Se at 2.56 Å, where Cd had 4 Se at 2.62 Å.", "In HSE06 some of the charge is in a band at a charge of 0, so that state is left out.", "Where Sc has a partly filled d or f shell, its levels are less sure, since its structures and spins come from semilocal functionals, and a hybrid too can misplace such a shell. At a charge of −1 the extra electrons spread widely from each of the search's usual starting structures that settled in PBEsol, whose conduction band lies too low. So four distorted starting structures were relaxed again at a k-point where that band lies 0.71 eV higher. None gave a settled structure with those electrons localised in the gap. A DX centre isn't ruled out.", "These further numbers aren't settled. A state at a charge of 0 isn't counted, since some of the charge is in a band. If it is counted, then by HSE06's own states, at +1 and 0, (+1/0) lies 0.43 eV inside the conduction band. The energy of so spread an electron depends on the cell. At its one k-point, the perfect crystal's lowest empty level lies 0.60 eV above the conduction-band bottom, and the electron gains up to 0.09 eV by exchange with itself.", "The remaining notes are on the crystal's structure and ground state.", "At its size, the gap in r²SCAN+rVV10 is typically 20 to 40% too narrow, by our tests, and can be under half the real one."], "on_the_method": {"known_error": "This sort of defect wasn't checked systematically, but donors' levels deeper than 0.1 eV were 0.3 eV from measured ones on average, and anion vacancies' 0.5 eV."}}, "run_times": {"this_property": ["Our DFT code, r²SCAN single point, 2 runs (14 atoms): 6 s (3×3×3 k-mesh) and 10 s (5×5×5 k-mesh) on 4 vCPUs (AMD EPYC).", "Our DFT code, r²SCAN single point with band energies, 2 runs (14 atoms, 4×4×4 k-mesh): 10 s (bands at 2 k-points) and 20 s (bands at 32 k-points) on 4 vCPUs (AMD EPYC).", "Our DFT code, HSE06 single point (14 atoms, 4×4×4 k-mesh): 33 s on 16 vCPUs (AMD EPYC 9R45).", "Our DFT code, r²SCAN single point with band energies (14 atoms, 4×4×4 k-mesh, bands at 4 k-points): 5 s on 4 vCPUs (AMD EPYC 9R45).", "Our DFT code, r²SCAN DFPT Γ-point phonons, permittivity and Born charges with their ground state (14 atoms, 4×4×4 k-mesh, 6×6×6 k-mesh for the density and further k-points of its own for the field's response): 2.4 min on 4 vCPUs (Intel Xeon 6975P-C).", "pydefect, finite-size charge corrections, 10 runs: 2 to 3 s each on 4 vCPUs, summing to 21 s.", "Its runs, timed or not, include those on the perfect crystal, and the semilocal search for the defect's structures."]}}